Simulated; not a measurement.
{"formula": "Sr3PtBi3", "space_group": "C2/m", "property": "electric field gradients and quadrupole couplings", "method": {"name": "r²SCAN+rVV10", "program": "dft", "known_error": "These runs use's own PAW data, which differ from the ground state's."}, "notes": ["Spin–orbit coupling is left out, which can move the gradients at and beside Pt and Bi. In our tests it moved some heavy elements' by next to nothing, and Bi's in Bi₂Se₃ by over half.", "We haven't compared a gradient at Pt with measurement, so the known error doesn't cover it."], "caution": "Some of these results are doubtful; see the notes after them.", "values": {"sites": {"Sr1": {"Vzz_1e21_V_per_m2": -2.22, "asymmetry": 0.54, "isotope": "87Sr", "quadrupole_coupling_size_MHz": 16.3, "highest_NQR_line_MHz": 2.66}, "Sr2": {"Vzz_1e21_V_per_m2": -1.9, "asymmetry": 0.32, "isotope": "87Sr", "quadrupole_coupling_size_MHz": 14.0, "highest_NQR_line_MHz": 2.31}, "Sr3": {"Vzz_1e21_V_per_m2": 3.45, "asymmetry": 0.11, "isotope": "87Sr", "quadrupole_coupling_size_MHz": 25.5, "highest_NQR_line_MHz": 4.24}, "Pt": {"Vzz_1e21_V_per_m2": 13.8, "asymmetry": 0.19}, "Bi1": {"Vzz_1e21_V_per_m2": 96.4, "asymmetry": 0.1, "Vzz_axis": "towards a neighbouring Bi", "isotope": "209Bi", "quadrupole_coupling_size_MHz": 983, "highest_NQR_line_MHz": 164}, "Bi2": {"Vzz_1e21_V_per_m2": 53.3, "asymmetry": 0.49, "Vzz_axis": "at 78° to its shortest bond (to Pt)", "isotope": "209Bi", "quadrupole_coupling_size_MHz": 544, "highest_NQR_line_MHz": 88.8}, "Bi3": {"Vzz_1e21_V_per_m2": 69.5, "asymmetry": 0.62, "Vzz_axis": "towards a neighbouring Bi", "isotope": "209Bi", "quadrupole_coupling_size_MHz": 709, "highest_NQR_line_MHz": 114}}}, "structure": {"cell": {"a": 12.104, "b": 4.768, "c": 16.146, "beta": 106.98}, "sites": [["Sr", "4i", 0.0408, 0, 0.3876], ["Sr", "4i", 0.0671, 0, 0.915], ["Sr", "4i", 0.2656, 0, 0.2416], ["Pt", "4i", 0.2399, 0, 0.6087], ["Bi", "4i", 0.3396, 0, 0.9178], ["Bi", "4i", 0.3506, 0, 0.4665], ["Bi", "4i", 0.4393, 0, 0.756]], "relaxed_in": "r²SCAN+rVV10", "starting_structure": "a calculated one from the Alexandria database"}, "ground_state": {"method": "r²SCAN+rVV10", "program": "dft", "energy_above_hull_meV_per_atom": 72, "magnetic_order": "none"}, "notes_on_the_results": {"notes": ["The gradients are for atoms at rest. Vzz is the tensor's principal value of largest size. A coupling is the size of eQVzz/h, for the isotope's tabulated quadrupole moment Q (Stone, IAEA, INDC(NDS)-0833, 2021, and for Bi arXiv:2503.19488). A site's number counts its element's sites in the structure's order.", "By Löwdin's projections in the DFT code, Bi1's p orbital along the axis of Vzz holds 0.94 electrons, and the two across it 1.37 each on average; Bi2's p orbital along the axis of Vzz holds 1.00 electrons, and the two across it 1.21 each on average; Bi3's p orbital along the axis of Vzz holds 1.00 electrons, and the two across it 1.33 each on average. These counts move charge from anions to cations, so they compare only between sites with like neighbours, and to about 0.03 electron. In our tests such counts followed large changes of a gradient, but not always those of about 10%.", "The gradient at Pt is what is left of large parts that cancel.", "At Sr1, Sr2, Sr3 and Pt, a coarser mesh of k-points may change the gradient by up to a quarter, or by 0.04 × 10²¹ V/m² where it is small."]}, "run_times": {"this_property": ["r²SCAN+rVV10 single point with electric field gradients (14 atoms, 432 k-points): 29 s on 16 vCPUs (Intel Xeon).", "r²SCAN+rVV10 single point with electric field gradients on a coarser k-mesh as a check (14 atoms, 225 k-points): 3.1 min on 4 vCPUs (Intel Xeon).", "r²SCAN+rVV10 single point (14 atoms, 225 k-points): 34 s on 16 vCPUs (AMD EPYC).", "Together these used 29 vCPU-minutes."]}}